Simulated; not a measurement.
{"formula": "LiAg3Ru2O6", "space_group": "C2/m", "property": "magnetic ordering temperature, exchange couplings and magnons", "method": {"name": "r²SCAN linear response, with a classical Monte Carlo", "program": "The DFT code and UppASD 6.0.2"}, "notes": ["These values belong to the calculated collinear order, which may well not be the real one, and another order would have others.", "The spins are turned slightly, with all the electrons free to relax, and the energy is mapped on E = −Σ J e·e over pairs of unit vectors, so a positive J favours parallel spins.", "The Curie–Weiss temperature is much rougher than an ordering temperature, and can have the wrong sign where couplings compete.", "A coupling's neighbours are the number of such pairs that an atom of its first site has, on average.", "An element's sites are numbered as they come in the structure.", "The remaining notes are on the crystal's structure and ground state.", "Without a U, r²SCAN can turn an insulating oxide or halide with moments into a metal.", "r²SCAN can give a metal moments that are too large, or that the real one lacks, and can choose the wrong order."], "caution": "Some of these results are doubtful; see the notes after them.", "values": {"curie_temperature_K": 165, "mean_field_temperature_K": 297, "curie_weiss_temperature_K": 297, "model_keeps_the_order": true, "magnon_bandwidth_meV": 168, "spin_wave_stiffness_meV_Å2": 152, "exchange_stiffness_pJ_per_m": 1.7, "mean_spins_with_what_they_induce_μB": {"Ru": 2.0}, "chief_couplings": [{"pair": "Ru–Ru", "distance_Å": 2.99, "neighbours": 3, "J_meV": 26.3}, {"pair": "Ru–Ru", "distance_Å": 5.17, "neighbours": 6, "J_meV": -1.6}, {"pair": "Ru–Ru", "distance_Å": 5.97, "neighbours": 3, "J_meV": -0.7}, {"pair": "Ru–Ru", "distance_Å": 6.57, "neighbours": 2, "J_meV": 1.1}, {"pair": "Ru–Ru", "distance_Å": 6.57, "neighbours": 2, "J_meV": 0.2}, {"pair": "Ru–Ru", "distance_Å": 7.81, "neighbours": 8, "J_meV": 0.7}]}, "structure": {"cell": {"a": 5.174, "b": 8.957, "c": 6.569, "beta": 105.13}, "sites": [["Li", "2a", 0, 0, 0], ["Ag", "2d", 0, 0.5, 0.5], ["Ag", "4h", 0, 0.1682, 0.5], ["Ru", "4g", 0, 0.3331, 0], ["O", "4i", 0.4059, 0, 0.1684], ["O", "8j", 0.1187, 0.1742, 0.8318]], "relaxed_in": "r²SCAN", "starting_structure": "a measured one from the Crystallography Open Database"}, "ground_state": {"method": "r²SCAN", "program": "dft", "energy_above_hull_meV_per_atom": 0, "magnetic_order": "ferromagnetic", "kind_of_order_is_decided_in_this_method": false}, "notes_on_the_results": {"notes": ["An oxide or a halide without a gap is often a false metal, whose couplings can be far from the real crystal's.", "In this calculation it is a metal. The moments on O1 (0.16 μB) and O2 (0.16 μB) count as induced, and not as spins. Induced moments are by Hirshfeld's partitioning.", "All of one atom's couplings add up to: Ru +76.7 meV. The model fades them out between 12 and 24 Å, and each sum is of the faded ones, though the chief couplings are given whole.", "In the model this order is stable against every small turn, so no spiral, canting or other order lies lower.", "The magnons are from linear spin-wave theory without anisotropy. Their stiffness is the geometric mean of three principal values that run from 130 to 190 meV Å². The higher magnons would be broadened by the electrons' spin flips.", "The response is on a k-mesh of 700 points, with a smearing of 0.1 eV.", "A metal's distant couplings converge slowly. In our test on 142 metals of up to 16 atoms, by the force theorem, a k-mesh 1.5 times as fine, with the couplings faded out by 36 Å, changed the mean-field temperature by a median 1%. It changed those stiffnesses and magnon speeds that we would give as values by a median 3%, and one in ten by over 14%, and it reversed the order's stability against small turns in 9 of the metals.", "The remaining notes are on the crystal's structure and ground state.", "The magnetic order is undecided, since the lowest states are too close to rank with confidence.", "The ground state leaves out spin–orbit coupling, which is strong on Ru, and can change or remove the moments, and with them the order and any gap."]}, "run_times": {"this_property": ["r²SCAN single point (12 atoms, 96 k-points, spin-polarised, light settings): 15 s on 4 vCPUs (AMD EPYC).", "r²SCAN single point with exchange couplings (12 atoms, 700 k-points, spin-polarised): 3.3 min on 16 vCPUs (Intel Xeon).", "UppASD, classical Heisenberg Monte Carlo temperature scan with the model's ground state and spin waves (2 spins and 802 couplings per cell, supercells of some thousands of spins): 5.1 min on 2 vCPUs (AMD EPYC).", "Together these used 64 vCPU-minutes."]}}